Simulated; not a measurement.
{"formula": "La8SbAs3Te4", "space_group": "R-3m", "property": "electric field gradients and quadrupole couplings", "method": {"name": "r²SCAN+rVV10", "program": "dft", "known_error": "In our tests on 74 crystals, 83 quadrupole couplings of various elements lay typically 10% from the measured ones, and within 25% four times in five, though small ones can be far off."}, "notes": ["The gradients are for atoms at rest. Vzz is the tensor's principal value of largest size. A coupling is the size of eQVzz/h, for the isotope's tabulated quadrupole moment Q (Stone, IAEA, INDC(NDS)-0833, 2021). A site's number counts its element's sites in the structure's order.", "Spin–orbit coupling is left out, which can move the gradients at and beside Sb and Te. In our tests it moved some heavy elements' by next to nothing, and Bi's in Bi₂Se₃ by over half."], "caution": "Some of these results are doubtful; see the notes after them.", "values": {"sites": {"La1": {"Vzz_1e21_V_per_m2": 0.04}, "La2": {"Vzz_1e21_V_per_m2": -1.17, "asymmetry": 0.17, "isotope": "139La", "quadrupole_coupling_size_MHz": 5.83, "highest_NQR_line_MHz": 1.25}, "Sb": {"Vzz_1e21_V_per_m2": 1.65, "asymmetry": 0.0, "isotope": "121Sb", "quadrupole_coupling_size_MHz": 21.7, "highest_NQR_line_MHz": 6.51}, "As": {"Vzz_1e21_V_per_m2": 0.94, "asymmetry": 0.17, "Vzz_axis": "along c", "isotope": "75As", "quadrupole_coupling_size_MHz": 7.05, "highest_NQR_line_MHz": 3.54}, "Te1": {"Vzz_1e21_V_per_m2": null}, "Te2": {"Vzz_1e21_V_per_m2": -1.01, "asymmetry": 0.41}}}, "structure": {"cell": {"a": 8.946, "c": 22.324}, "sites": [["La", "6c", 0, 0, 0.259], ["La", "18h", 0.162, 0.838, 0.5903], ["Sb", "3a", 0, 0, 0], ["As", "9e", 0.5, 0, 0], ["Te", "3b", 0, 0, 0.5], ["Te", "9d", 0.5, 0, 0.5]], "relaxed_in": "r²SCAN+rVV10", "starting_structure": "a calculated one from the Alexandria database"}, "ground_state": {"method": "r²SCAN+rVV10", "program": "dft", "energy_above_hull_meV_per_atom": 9, "magnetic_order": "none"}, "notes_on_the_results": {"notes": ["In 10²¹ V/m², Vzz comes out as +0.11 (asymmetry 0.00) at Te1. That isn't given as a value, since it changes much with the k-points.", "By Löwdin's projections, As's p orbital along the axis of Vzz holds 1.33 electrons, and the two across it 1.31 each on average. These counts move charge from anions to cations, so they compare only between sites with like neighbours, and to about 0.03 electron. In our tests an imbalance of under 0.2 electron followed the gradient poorly.", "At La1, La2, Sb and Te2, a coarser mesh of k-points may change the gradient by up to a quarter, or by 0.04 × 10²¹ V/m² where it is small.", "At La1 the asymmetry comes out as 0.00, and 139La's coupling and highest NQR line as 0.191 and 0.041 MHz. Only Vzz is given as a value, and it shows only that the gradient is near zero, since in a metal so small a one may be mostly the k-mesh's noise."]}, "run_times": {"this_property": ["r²SCAN+rVV10 single point with electric field gradients, 2 runs (16 atoms): 26 s (7×7×7 k-mesh) and 26 s (6×6×6 k-mesh) on 16 vCPUs (AMD EPYC).", "r²SCAN+rVV10 single point (16 atoms, 432 k-points): 40 s on 16 vCPUs (AMD EPYC).", "Together these used 25 vCPU-minutes."]}}